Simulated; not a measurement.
{"formula": "LiFeSiO4", "space_group": "Pc", "property": "band gap", "method": {"name": "HSE06, without phonons or spin–orbit coupling", "program": "dft", "known_error": "In our tests on 44 magnetic insulators of 3d metals, HSE06 missed the measured gap, mostly an edge of absorption, by 0.7 eV on average, and was usually too wide."}, "notes": ["Whether the gap is direct is judged in the zone of the magnetic cell, which is twice as large as the crystal's primitive cell and folds its bands.", "Excitations within a partly filled d shell can absorb light far below this gap.", "The remaining notes are on the crystal's structure and ground state.", "r²SCAN+U can choose the wrong magnetic order, or give one to a crystal that really has none."], "structure": {"cell": {"a": 4.966, "b": 5.541, "c": 7.764, "beta": 128.98}, "sites": [["Li", "2a", 0, 0.1655, 0], ["Fe", "2a", 0.2467, 0.336, 0.7478], ["Si", "2a", 0.7453, 0.3321, 0.251], ["O", "2a", 0.036, 0.1756, 0.473], ["O", "2a", 0.4001, 0.3614, 0.2317], ["O", "2a", 0.6331, 0.2065, 0.0235], ["O", "2a", 0.8987, 0.3979, 0.772]], "relaxed_in": "r²SCAN+U (U = 2.5 eV on Fe)", "starting_structure": "a calculated one from the Materials Project"}, "values": {"band_gap_eV": 4.45, "gap_type": "indirect", "least_direct_gap_eV": 4.5, "sizes_of_the_largest_moments_within_atomic_spheres_μB": {"Fe": 3.86, "O": 0.14}}, "ground_state": {"method": "r²SCAN+U", "program": "dft", "energy_above_hull_meV_per_atom": 82, "band_gap_eV": 3.3, "magnetic_order": "antiferromagnetic"}, "notes_on_the_results": {"notes": ["The remaining notes are on the crystal's structure and ground state.", "Another structure of this formula, one from the Materials Project in space group R3, lies 62 meV per atom below the crystal."]}, "run_times": {"this_property": ["HSE06 single point with band energies (28 atoms, 18 k-points, bands at 7 k-points, spin-polarised): 69 s on 16 vCPUs (AMD EPYC)."]}}